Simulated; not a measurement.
{"formula": "Au4In2BiSb", "space_group": "I4/mmm", "property": "band gap", "method": {"name": "HSE06, without phonons or spin–orbit coupling, but for the values that name the coupling", "program": "dft", "known_error": "In our tests HSE06 closed several narrow gaps, of up to 0.3 eV, and an optical one of 0.75 eV. A zero can also be false where the real crystal has a lower symmetry."}, "structure": {"cell": {"a": 5.74, "c": 11.528}, "sites": [["Au", "4c", 0, 0.5, 0], ["Au", "4e", 0, 0, 0.2552], ["In", "4d", 0, 0.5, 0.25], ["Bi", "2a", 0, 0, 0], ["Sb", "2b", 0, 0, 0.5]], "relaxed_in": "r²SCAN", "starting_structure": "a calculated one from the Alexandria database"}, "values": {"band_gap_eV": 0.0, "band_gap_with_spin_orbit_eV": 0.0}, "ground_state": {"method": "r²SCAN", "program": "dft", "energy_above_hull_meV_per_atom": 59, "band_gap_eV": 0.0, "band_gap_with_spin_orbit_eV": 0.0, "magnetic_order": "none"}, "notes_on_the_results": {"notes": ["When HSE06 is made self-consistent with spin–orbit coupling, there is still no gap.", "The remaining notes are on the crystal's structure and ground state.", "The crystal's relaxation began in space group Fmmm with 8 atoms in the primitive cell, and ended within 0.03 Å of the higher symmetry of space group I4/mmm."]}, "run_times": {"this_property": ["HSE06 single point with band energies (8 atoms, 75 k-points, bands at 7 k-points): 27 s on 16 vCPUs (Intel Xeon).", "r²SCAN+SOC single point with band energies (8 atoms, 147 k-points, with a search for the band edges over many further k-points): 24 s on 16 vCPUs (AMD EPYC).", "HSE06+SOC single point with band energies (8 atoms, 75 k-points, bands at 2 k-points): 2.2 min on 32 vCPUs (Intel Xeon).", "Together these used 83 vCPU-minutes."]}}